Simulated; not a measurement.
{"formula": "La2RuZn16", "space_group": "R3m", "property": "electric field gradients and quadrupole couplings", "method": {"name": "r²SCAN", "program": "dft", "known_error": "In our tests on 74 crystals, 83 quadrupole couplings of various elements lay typically 10% from the measured ones, and within 25% four times in five, though small ones can be far off."}, "notes": ["The gradients are for atoms at rest. Vzz is the tensor's principal value of largest size. A coupling is the size of eQVzz/h, for the isotope's tabulated quadrupole moment Q (Stone, IAEA, INDC(NDS)-0833, 2021). A site's number counts its element's sites in the structure's order."], "caution": "Some of these results are doubtful; see the notes after them.", "values": {"sites": {"La1": {"Vzz_1e21_V_per_m2": 0.12, "asymmetry": 0.0, "Vzz_axis": "along c (towards a neighbouring Zn)", "isotope": "139La", "quadrupole_coupling_size_MHz": 0.578, "highest_NQR_line_MHz": 0.124}, "La2": {"Vzz_1e21_V_per_m2": -2.9, "asymmetry": 0.0, "Vzz_axis": "along c (towards a neighbouring Ru)", "isotope": "139La", "quadrupole_coupling_size_MHz": 14.4, "highest_NQR_line_MHz": 3.1}, "Ru": {"Vzz_1e21_V_per_m2": 3.38, "asymmetry": 0.0, "isotope": "101Ru", "quadrupole_coupling_size_MHz": 37.6, "highest_NQR_line_MHz": 11.3}, "Zn1": {"Vzz_1e21_V_per_m2": -4.34, "asymmetry": 0.0, "isotope": "67Zn", "quadrupole_coupling_size_MHz": 12.8, "highest_NQR_line_MHz": 3.84}, "Zn2": {"Vzz_1e21_V_per_m2": 3.15, "asymmetry": 0.63, "isotope": "67Zn", "quadrupole_coupling_size_MHz": 9.3, "highest_NQR_line_MHz": 2.62}, "Zn3": {"Vzz_1e21_V_per_m2": -4.38, "asymmetry": 0.4, "isotope": "67Zn", "quadrupole_coupling_size_MHz": 12.9, "highest_NQR_line_MHz": 3.76}, "Zn4": {"Vzz_1e21_V_per_m2": 1.88, "asymmetry": 0.11, "isotope": "67Zn", "quadrupole_coupling_size_MHz": 5.55, "highest_NQR_line_MHz": 1.66}, "Zn5": {"Vzz_1e21_V_per_m2": 2.95, "asymmetry": 0.62, "isotope": "67Zn", "quadrupole_coupling_size_MHz": 8.69, "highest_NQR_line_MHz": 2.45}}}, "structure": {"cell": {"a": 9.024, "c": 13.125}, "sites": [["La", "3a", 0, 0, 0], ["La", "3a", 0, 0, 0.3294], ["Ru", "3a", 0, 0, 0.5575], ["Zn", "3a", 0, 0, 0.7567], ["Zn", "9b", 0.1636, 0.8364, 0.4904], ["Zn", "9b", 0.1673, 0.8327, 0.1463], ["Zn", "9b", 0.1694, 0.8306, 0.8389], ["Zn", "18c", 0.0522, 0.3856, 0.3229]], "relaxed_in": "r²SCAN", "starting_structure": "a calculated one from the Alexandria database"}, "ground_state": {"method": "r²SCAN", "program": "dft", "energy_above_hull_meV_per_atom": 15, "magnetic_order": "none"}, "notes_on_the_results": {"notes": ["At La1, a coarser mesh of k-points changes the gradient by 16%.", "At Ru, Zn1, Zn2, Zn3, Zn4 and Zn5, a coarser mesh of k-points may change the gradient by up to a quarter, or by 0.04 × 10²¹ V/m² where it is small."]}, "run_times": {"this_property": ["r²SCAN single point with electric field gradients, 2 runs (19 atoms): 28 s (400 k-points) and 43 s (720 k-points) on 16 vCPUs (AMD EPYC)."]}}